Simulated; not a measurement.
{"formula": "Li7Mg", "space_group": "Fm-3m", "property": "orbital make-up of the electronic states", "method": {"name": "r²SCAN, with Löwdin's projections of the states", "program": "our DFT code", "known_error": "In our tests on 61 crystals, our DFT code and VASP agreed within 0.05 eV on a centre and 1 point on a share nine times in ten, but another choice of orbitals often changes a share by 10 to 60% of itself, and typically moves a centre by 0.1 eV, or by 0.3 for an early metal's d and 0.7 for a metal's p."}, "notes": ["Densities of states are of both spins, and are converged to about 5%, except beside narrow peaks and in dips. Those at the Fermi level are averaged over about 0.1 eV, so beside a steep edge they take in its tail."], "values": {"states_at_the_fermi_level_per_eV_per_atom": 0.5, "mean_states_per_eV_per_atom_in_ranges_from_the_fermi_level": {"−1.5 to 0 eV": 0.37, "−0.3 to 0 eV": 0.44, "0 to 0.3 eV": 0.47, "0 to 1.5 eV": 0.39}}, "structure": {"cell": {"a": 8.725}, "sites": [["Li", "4a", 0, 0, 0], ["Li", "24d", 0, 0.25, 0.25], ["Mg", "4b", 0.5, 0.5, 0.5]], "relaxed_in": "r²SCAN", "starting_structure": "a calculated one from the Alexandria database"}, "ground_state": {"method": "r²SCAN", "program": "our DFT code", "energy_above_hull_meV_per_atom": 2, "magnetic_order": "none"}, "notes_on_the_results": {"notes": ["This analysis names no shell of its elements.", "Within 1.5 eV of the Fermi level the density of states, per eV and atom and averaged over about 0.1 eV, is highest (0.50) at +0.05 eV. Within 1.5 eV of the Fermi level it is lowest (0.30) at the lower end of that range."]}, "run_times": {"this_property": ["Our DFT code, r²SCAN single point with density of states (8 atoms, 7×7×7 k-mesh, 13×13×13 k-mesh for the density of states): 6 s on 4 vCPUs (Intel Xeon)."]}}